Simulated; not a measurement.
{"formula": "La3RuTe2", "space_group": "I4/mmm", "property": "orbital make-up of the electronic states", "method": {"name": "r²SCAN+rVV10, with Löwdin's projections of the states", "program": "our DFT code", "known_error": "In our tests on 61 crystals, our DFT code and VASP agreed within 0.05 eV on a centre and 1 point on a share nine times in ten, but another choice of orbitals often changes a share by 10 to 60% of itself, and typically moves a centre by 0.1 eV, or by 0.3 for an early metal's d and 0.7 for a metal's p."}, "notes": ["Our DFT code projects the states on free atoms' orbitals, made orthogonal by Löwdin's method, and our own script averages over energy, so counts and shares are approximate.", "A shell's centre is the mean energy of the middle 80% of its filled states, over all its element's atoms, and its marks are the means around their 10% and 90% points. Its count includes its share of the bonds, so a formally empty shell has one too.", "Energies are from the Fermi level, and states are counted down to −12 eV, or −17 for La 5d, Te 5s and Te 5p. A shell may have gaps between its marks, so its centre is a mean and needn't be a level. Weight in a distant band can pull a mark far out, and the centre too.", "Densities of states are of both spins, and are converged to about 5%, except beside narrow peaks and in dips. Those at the Fermi level are averaged over about 0.1 eV, so beside a steep edge they take in its tail.", "The rest of the states lies in shells that aren't named, such as most elements' outer s, or in no orbital, as between the atoms. Most metals' empty p shells aren't projected on, so their neighbours' counts and shares take in part of that weight.", "The d shell of La is wide enough to take in part of the neighbours' states, so its weight in the filled states and at the Fermi level can be too high.", "The f shell of La is empty in the free atom, so its count is mixed in from other states, and its weight in the filled states and at the Fermi level depends much on the projection.", "These states are calculated without spin–orbit coupling, which would split Te 5p."], "values": {"filled_shells": {"La 5d": {"electrons_per_atom": 2.0, "centre_eV": -2.56, "lower_mark_eV": null, "upper_mark_eV": -0.6}, "La 4f": {"electrons_per_atom": 0.2, "centre_eV": -1.99, "lower_mark_eV": -3.4, "upper_mark_eV": -0.7}, "Ru 4d": {"electrons_per_atom": 7.4, "centre_eV": -1.9, "lower_mark_eV": -2.6, "upper_mark_eV": -1.0}, "Te 5s": {"electrons_per_atom": 1.6, "centre_eV": -11.7, "lower_mark_eV": -12.0, "upper_mark_eV": -11.4}, "Te 5p": {"electrons_per_atom": 4.5, "centre_eV": -3.41, "lower_mark_eV": -4.4, "upper_mark_eV": -2.4}}, "states_at_the_fermi_level_per_eV_per_atom": 0.44, "mean_states_per_eV_per_atom_in_ranges_from_the_fermi_level": {"−1.5 to 0 eV": 0.49, "−0.3 to 0 eV": 0.44, "0 to 0.3 eV": 0.41, "0 to 1.5 eV": 0.8}, "shares_at_the_fermi_level_percent": {"La 5d": 64, "Ru 4d": 7, "La 4f": 5, "Te 5p": 3, "the rest": 19}, "states_at_the_fermi_level_per_eV_per_atom_of_its_element": {"La 5d": 0.56, "La 4f": 0.046, "Ru 4d": 0.19, "Te 5s": 0.003, "Te 5p": 0.045}}, "structure": {"cell": {"a": 4.492, "c": 18.815}, "sites": [["La", "2a", 0, 0, 0], ["La", "4e", 0, 0, 0.362], ["Ru", "2b", 0, 0, 0.5], ["Te", "4e", 0, 0, 0.176]], "relaxed_in": "r²SCAN+rVV10", "starting_structure": "a calculated one from the Alexandria database"}, "ground_state": {"method": "r²SCAN+rVV10", "program": "our DFT code", "energy_above_hull_meV_per_atom": 47, "magnetic_order": "none"}, "notes_on_the_results": {"notes": ["Part of La 5d lies far down, among the s bands, which pull its lower mark down to −6.3 eV, so that isn't given as a value.", "Within 1.5 eV of the Fermi level the density of states, per eV and atom and averaged over about 0.1 eV, is highest (1.34) at the lower end of that range. Within 1.5 eV of the Fermi level it is lowest (0.080) at −0.55 eV."]}, "run_times": {"this_property": ["Our DFT code, r²SCAN+rVV10 single point with density of states (6 atoms, 8×8×8 k-mesh, 15×15×15 k-mesh for the density of states): 20 s on 16 vCPUs (AMD EPYC)."]}}